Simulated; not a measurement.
{"formula": "CsZn2(BO3)Cl2", "space_group": "R32", "property": "electronic permittivity and Born charges", "method": {"name": "HSE06 perturbation theory, with the ions held, on the structure from r²SCAN", "program": "dft", "known_error": "In our tests of HSE06 on 19 crystals without moments, the electronic permittivity was typically 2% from the measured one, and at worst 35% too low."}, "notes": ["The indices and the reflectance, at normal incidence, hold well below the gap and above the vibrations, and the polarisability is by Clausius and Mossotti's relation. A single permittivity is a mean over directions, and the single index and the reflectance follow from the mean electronic permittivity. The principal indices are listed lowest first, and the birefringence is their spread.", "Tensors have x along a and y in the plane of a and b, and a Born tensor is that of the atom at its site's listed position, with a row for each direction of the field.", "The structure's stability wasn't tested in HSE06.", "The remaining notes are on the crystal's structure and ground state.", "The gap in r²SCAN is typically 20 to 30% too narrow, by our tests."], "structure": {"cell": {"a": 4.992, "c": 28.923}, "sites": [["Cs", "3a", 0, 0, 0], ["Zn", "6c", 0, 0, 0.1905], ["B", "3b", 0, 0, 0.5], ["O", "9e", 0.2755, 0, 0.5], ["Cl", "6c", 0, 0, 0.2687]], "relaxed_in": "r²SCAN", "starting_structure": "a calculated one from the Open Quantum Materials Database"}, "values": {"electronic_permittivity": 2.36, "refractive_index": 1.53, "principal_refractive_indices": [1.534, 1.534, 1.537], "birefringence": 0.003, "reflectance_below_the_gap": 0.045, "electronic_polarisability_Å3_per_formula_unit": 15.5, "electronic_permittivity_tensor": [[2.35, 0, 0], [0, 2.35, 0], [0, 0, 2.36]], "born_charges_e": [{"site": "Cs", "mean": 1.25, "tensor": [[1.24, 0, 0], [0, 1.24, 0], [0, 0, 1.29]]}, {"site": "Zn", "mean": 2.04, "tensor": [[2.01, 0.02, 0], [-0.02, 2.01, 0], [0, 0, 2.09]]}, {"site": "B", "mean": 2.1, "tensor": [[2.92, 0, 0], [0, 2.92, 0], [0, 0, 0.47]]}, {"site": "O", "mean": -1.77, "tensor": [[-2.67, 0, 0], [0, -1.65, -0.31], [0, -0.35, -0.99]]}, {"site": "Cl", "mean": -1.06, "tensor": [[-0.84, 0, 0], [0, -0.84, 0], [0, 0, -1.49]]}]}, "ground_state": {"method": "r²SCAN", "program": "dft", "energy_above_hull_meV_per_atom": 11, "magnetic_order": "none"}, "run_times": {"this_property": ["HSE06 single point (9 atoms, 16 k-points): 6 s on 16 vCPUs (AMD EPYC).", "HSE06 DFPT permittivity and Born charges with their ground state (9 atoms, 16 k-points, further k-points of its own for the field's response): 22 s on 16 vCPUs (AMD EPYC).", "Together these used 7.5 vCPU-minutes."]}}